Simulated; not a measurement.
{"formula": "CuCrF5", "space_group": "C2/m", "property": "effective masses", "method": {"name": "r²SCAN+U without spin–orbit coupling or phonons, as the bare bands' conductivity masses, averaged over each edge's carriers at 300 K", "program": "The DFT code and BoltzTraP2 26.3.1"}, "notes": ["A carrier's mass is the harmonic mean over directions.", "The distance to the next band is the least at one k-point, among the states within 0.1 eV of the edge.", "The moments are held in their order, which a real crystal may have lost at 300 K. Another order, even of nearly the same energy, can halve or double a heavy mass.", "Values are capped at 50 mₑ. A heavier mass is only rough, and the interpolation's noise can make it far too light.", "These masses can depend strongly on the U, and with the same U two codes differed by a quarter in one of our tests. Real carriers in such a crystal may hop as small polarons, which are left out.", "The remaining notes are on the crystal's structure and ground state.", "r²SCAN+U can choose the wrong magnetic order, or give one to a crystal that really has none."], "caution": "Some of these results are doubtful; see the notes after them.", "values": {"electron_mass_mₑ": 3.5, "electron_masses_by_direction_mₑ": {"along b": 1.2, "at 2° from a": 25, "at 2° from the normal to the ab plane": "over 50"}, "electron_density_of_states_mass_mₑ": 12, "effective_density_of_conduction_states_at_300_K_per_cm3": 1e+21, "distance_to_the_next_conduction_band_of_its_spin_eV": 1.73, "hole_mass_mₑ": 8.2, "hole_masses_by_direction_mₑ": {"along b": 3.3, "at 4° from a": 18, "at 4° from the normal to the ab plane": "over 50"}, "hole_density_of_states_mass_mₑ": 12, "effective_density_of_valence_states_at_300_K_per_cm3": 1.1e+21, "distance_to_the_next_valence_band_of_its_spin_eV": 0.03}, "structure": {"cell": {"a": 6.925, "b": 7.524, "c": 3.792, "beta": 114.24}, "sites": [["Cu", "2a", 0, 0, 0], ["Cr", "2b", 0, 0.5, 0], ["F", "2d", 0, 0.5, 0.5], ["F", "4g", 0, 0.2477, 0], ["F", "4i", 0.1976, 0, 0.7659]], "relaxed_in": "r²SCAN+U (U = 1 eV on Cr)", "starting_structure": "a calculated one from the Alexandria database"}, "ground_state": {"method": "r²SCAN+U", "program": "dft", "energy_above_hull_meV_per_atom": 37, "magnetic_order": "antiferromagnetic"}, "notes_on_the_results": {"notes": ["Electrons: 1.22 mₑ along b, 25.3 at 2° from a and 470 at 2° from the normal to the ab plane, with a harmonic mean of 3.48. Their density-of-states mass, with all bands and valleys, is 11.8 mₑ. At the edge's own wavevector, the next band of its spin lies 1.91 eV higher. Among the states within 0.1 eV of the edge, that vertical distance falls to about 1.73 eV.", "Holes: 3.31 mₑ along b, 18.0 at 4° from a and 150 at 4° from the normal to the ab plane, with a harmonic mean of 8.23. Their density-of-states mass, with all bands and valleys, is 12.3 mₑ. At the edge's own wavevector, the next band of its spin lies 0.11 eV lower. Among the states within 0.1 eV of the edge, that vertical distance falls to about 0.03 eV.", "The gap of these bands, 1.69 eV, is well under HSE06's, 4.26, but HSE06 can overstate the gaps of such compounds, so either may be the nearer.", "The magnetic cell is twice as large as the crystal's primitive cell. That folds the bands, so the next band can be the same one, brought from another wavevector.", "The remaining notes are on the crystal's structure and ground state.", "The crystal's relaxation began in space group Immm with 7 atoms in the primitive cell, and didn't keep that symmetry.", "The crystal has moments on Cu, which has no U, and in our tests on such compounds the gap in r²SCAN+U was typically a third of HSE06's."], "on_the_method": {"known_error": "We have no test on magnets or on bands as narrow as its electrons' and holes', whose masses depend strongly on the functional and the U, and whose real carriers often hop as small polarons."}}, "run_times": {"this_property": ["r²SCAN+U single point with band energies, 6 runs (14 atoms, 243 k-points, spin-polarised): from 12 s (bands at 88 k-points) to 39 s (bands at 320 k-points) on 16 vCPUs, summing to 2.1 min.", "BoltzTraP2, band interpolation and Boltzmann transport (14 atoms, 10 bands, 422 irreducible k-points): 11 s on 4 vCPUs (AMD EPYC).", "Together these used 34 vCPU-minutes."]}}